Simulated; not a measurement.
{"series": "The Mo–P system: Hall coefficients", "what_changes": "the structure, and the share of P where the formulas differ", "about": "These values are gathered from the members' own records, and the series may have further members that aren't given here. A pair of members is compared in the methods that have both. The methods disagree on it if two put it in opposite orders, each by more than any stated margin, and it's otherwise too close to tell if one is within that margin. Signs are counted likewise. A percentage is null where the mean size is within the margin. Agreement between methods doesn't show that they're right.", "quantities": [{"quantity": "the mean weak-field Hall coefficient at 295 K, for equal mean free paths, in 1e-10 m³/C", "methods_and_checks": ["Plane-wave PAW DFT, on perfect crystals at zero pressure, some of which may really be disordered, or stable only at another pressure or temperature. The main method is r²SCAN. Every method takes the main one's 0 K lattice. The transport is semiclassical, and the scattering isn't calculated: all states are assumed to have equal paths. The mean is a third of the Hall tensor's trace, and is negative for electrons. Our Hall coefficients missed their lab check, which was fixed beforehand for equal paths. In 15 nonmagnetic compounds at room temperature, two of them silicides and none an aluminide, the main method's differed from the measured ones by a median 59%, with one sign wrong, and 5 of 14 elements' signs were wrong too. For equal times the compounds' differed by 57%, with no sign wrong. With the phonons' own scattering they differed by 39%, with no sign wrong, in the 14 that gave a value. Most of the measurements are of films or were read off figures, and three doubtful ones were left out. Other studies of three of our worst misses, which we looked for only afterwards, differ from those used by up to tenfold and lie nearer to ours, so these figures may overstate our errors up to twofold."], "members": [{"member": "MoP (P-6m2)", "note": "The mean Hall coefficient's sign depends on the scattering: r²SCAN's for equal paths is the opposite of that for equal times and the phonons' own scattering in r²SCAN, PBEsol and RPBE, and so may be wrong.", "r²SCAN": 0.352, "PBEsol": 0.379, "LAK": 0.323, "HSE06": 0.34, "r²SCAN with spin–orbit coupling": 0.366}, {"member": "MoP2 (Cmc2_1)", "note": "For a field along at least one axis, the Hall coefficient's sign depends on the scattering. In r²SCAN its ρλ differs 2.6-fold between directions, so a polycrystal's Hall coefficient can lie far from this mean.", "r²SCAN": -9.02, "PBEsol": -8.73, "LAK": -9.34, "HSE06": -15.1, "r²SCAN with spin–orbit coupling": -8.98}, {"member": "MoP4 (C2/c)", "note": "In r²SCAN, LAK, HSE06 and r²SCAN with spin–orbit coupling its Fermi surface is small, so a slight shift of its bands or slight doping could change these values greatly. In HSE06 the program found a gap on its coarse mesh, and warned that it may be false. For a field along at least one axis, the Hall coefficient's sign depends on the scattering. In r²SCAN its bands' parts of the mean Hall coefficient for equal paths nearly cancel, so unequal scattering could change even its sign.", "r²SCAN": -47.4, "PBEsol": -24.3, "LAK": -116.0, "HSE06": -752.0, "r²SCAN with spin–orbit coupling": -47.3}], "agreement": {"margin": 0.05, "all methods": {"on_each_member's_sign": {"agree": 3, "disagree": 0}, "on_each_pair's_order": {"agree": 3, "disagree": 0}}, "PBEsol against r²SCAN": {"on_each_member's_sign": {"agree": 3, "disagree": 0}, "on_each_pair's_order": {"agree": 3, "disagree": 0}, "mean_difference": 7.81, "mean_absolute_difference_as_percent_of_the_mean_size": 41.2, "mean_absolute_difference_in_changes_between_members_as_percent_of_their_mean_size": 48.3}, "LAK against r²SCAN": {"on_each_member's_sign": {"agree": 3, "disagree": 0}, "on_each_pair's_order": {"agree": 3, "disagree": 0}, "mean_difference": -23.0, "mean_absolute_difference_as_percent_of_the_mean_size": 121.4, "mean_absolute_difference_in_changes_between_members_as_percent_of_their_mean_size": 143.6}, "HSE06 against r²SCAN": {"on_each_member's_sign": {"agree": 3, "disagree": 0}, "on_each_pair's_order": {"agree": 3, "disagree": 0}, "mean_difference": -237.0, "mean_absolute_difference_as_percent_of_the_mean_size": 1251.8, "mean_absolute_difference_in_changes_between_members_as_percent_of_their_mean_size": 1475.5}, "r²SCAN with spin–orbit coupling against r²SCAN": {"on_each_member's_sign": {"agree": 3, "disagree": 0}, "on_each_pair's_order": {"agree": 3, "disagree": 0}, "mean_difference": 0.0513, "mean_absolute_difference_as_percent_of_the_mean_size": 0.3, "mean_absolute_difference_in_changes_between_members_as_percent_of_their_mean_size": 0.2}}}, {"quantity": "the mean weak-field Hall coefficient at 295 K, for equal relaxation times, in 1e-10 m³/C", "methods_and_checks": ["Plane-wave PAW DFT, on perfect crystals at zero pressure, some of which may really be disordered, or stable only at another pressure or temperature. The main method is r²SCAN. Every method takes the main one's 0 K lattice. The transport is semiclassical, and the scattering isn't calculated: all states are assumed to have equal times. The mean is a third of the Hall tensor's trace, and is negative for electrons. Our Hall coefficients missed their lab check, which was fixed beforehand for equal paths. In 15 nonmagnetic compounds at room temperature, two of them silicides and none an aluminide, the main method's differed from the measured ones by a median 59%, with one sign wrong, and 5 of 14 elements' signs were wrong too. For equal times the compounds' differed by 57%, with no sign wrong. With the phonons' own scattering they differed by 39%, with no sign wrong, in the 14 that gave a value. Most of the measurements are of films or were read off figures, and three doubtful ones were left out. Other studies of three of our worst misses, which we looked for only afterwards, differ from those used by up to tenfold and lie nearer to ours, so these figures may overstate our errors up to twofold."], "members": [{"member": "MoP (P-6m2)", "note": "The mean Hall coefficient's sign depends on the scattering: r²SCAN's for equal paths is the opposite of that for equal times and the phonons' own scattering in r²SCAN, PBEsol and RPBE, and so may be wrong.", "r²SCAN": -0.415, "PBEsol": -0.395, "LAK": -0.445, "HSE06": -0.377, "r²SCAN with spin–orbit coupling": -0.394}, {"member": "MoP2 (Cmc2_1)", "note": "For a field along at least one axis, the Hall coefficient's sign depends on the scattering. In r²SCAN its ρλ differs 2.6-fold between directions, so a polycrystal's Hall coefficient can lie far from this mean.", "r²SCAN": -22.4, "PBEsol": -19.7, "LAK": -25.6, "HSE06": -49.0, "r²SCAN with spin–orbit coupling": -22.4}, {"member": "MoP4 (C2/c)", "note": "In r²SCAN, LAK, HSE06 and r²SCAN with spin–orbit coupling its Fermi surface is small, so a slight shift of its bands or slight doping could change these values greatly. In HSE06 the program found a gap on its coarse mesh, and warned that it may be false. For a field along at least one axis, the Hall coefficient's sign depends on the scattering. In r²SCAN its bands' parts of the mean Hall coefficient for equal paths nearly cancel, so unequal scattering could change even its sign.", "r²SCAN": -9.21, "PBEsol": -4.46, "LAK": -41.7, "HSE06": -1400.0, "r²SCAN with spin–orbit coupling": -12.0}], "agreement": {"margin": 0.05, "all methods": {"on_each_member's_sign": {"agree": 3, "disagree": 0}, "on_each_pair's_order": {"agree": 2, "disagree": 1}}, "PBEsol against r²SCAN": {"on_each_member's_sign": {"agree": 3, "disagree": 0}, "on_each_pair's_order": {"agree": 3, "disagree": 0}, "mean_difference": 2.49, "mean_absolute_difference_as_percent_of_the_mean_size": 23.3, "mean_absolute_difference_in_changes_between_members_as_percent_of_their_mean_size": 21.5}, "LAK against r²SCAN": {"on_each_member's_sign": {"agree": 3, "disagree": 0}, "on_each_pair's_order": {"agree": 2, "disagree": 1}, "mean_difference": -11.9, "mean_absolute_difference_as_percent_of_the_mean_size": 111.5, "mean_absolute_difference_in_changes_between_members_as_percent_of_their_mean_size": 147.6}, "HSE06 against r²SCAN": {"on_each_member's_sign": {"agree": 3, "disagree": 0}, "on_each_pair's_order": {"agree": 2, "disagree": 1}, "mean_difference": -472.0, "mean_absolute_difference_as_percent_of_the_mean_size": 4426.0, "mean_absolute_difference_in_changes_between_members_as_percent_of_their_mean_size": 6326.3}, "r²SCAN with spin–orbit coupling against r²SCAN": {"on_each_member's_sign": {"agree": 3, "disagree": 0}, "on_each_pair's_order": {"agree": 3, "disagree": 0}, "mean_difference": -0.923, "mean_absolute_difference_as_percent_of_the_mean_size": 8.8, "mean_absolute_difference_in_changes_between_members_as_percent_of_their_mean_size": 12.8}}}, {"quantity": "the mean weak-field Hall coefficient at 295 K, for the phonons' own scattering, in 1e-10 m³/C", "methods_and_checks": ["Plane-wave PAW DFT, on perfect crystals at zero pressure, some of which may really be disordered, or stable only at another pressure or temperature. The main method is r²SCAN. The linearised Boltzmann equation was solved at 295 K, at each functional's own 0 K lattice and without spin–orbit coupling, with harmonic phonons and their couplings from density-functional perturbation theory. It leaves out thermal expansion, anharmonicity, defects and all other scattering. The mean is a third of the Hall tensor's trace, and is negative for electrons. Our Hall coefficients missed their lab check, which was fixed beforehand for equal paths. In 15 nonmagnetic compounds at room temperature, two of them silicides and none an aluminide, the main method's differed from the measured ones by a median 59%, with one sign wrong, and 5 of 14 elements' signs were wrong too. For equal times the compounds' differed by 57%, with no sign wrong. With the phonons' own scattering they differed by 39%, with no sign wrong, in the 14 that gave a value. Most of the measurements are of films or were read off figures, and three doubtful ones were left out. Other studies of three of our worst misses, which we looked for only afterwards, differ from those used by up to tenfold and lie nearer to ours, so these figures may overstate our errors up to twofold."], "members": [{"member": "MoP (P-6m2)", "r²SCAN": -0.592, "PBEsol": -0.527, "RPBE": -0.521}, {"member": "MoP2 (Cmc2_1)", "note": "In r²SCAN its ρλ differs 2.6-fold between directions, so a polycrystal's Hall coefficient can lie far from this mean.", "r²SCAN": -23.0}]}, {"quantity": "the transverse magnetoresistance at 295 K, in 10 T and for a path of 10 nm, in %", "methods_and_checks": ["Plane-wave PAW DFT, on perfect crystals at zero pressure, some of which may really be disordered, or stable only at another pressure or temperature. The main method is r²SCAN. Every method takes the main one's 0 K lattice. The transport is semiclassical, and the scattering isn't calculated: all states are assumed to have equal paths. It's a mean over three axes at right angles, and has no lab check."], "members": [{"member": "MoP (P-6m2)", "r²SCAN": 0.17, "PBEsol": 0.17, "LAK": 0.16, "HSE06": 0.18, "r²SCAN with spin–orbit coupling": 0.17}, {"member": "MoP2 (Cmc2_1)", "r²SCAN": 0.47, "PBEsol": 0.5, "LAK": 0.47, "HSE06": 0.66, "r²SCAN with spin–orbit coupling": 0.48}, {"member": "MoP4 (C2/c)", "note": "In r²SCAN, LAK, HSE06 and r²SCAN with spin–orbit coupling its Fermi surface is small, so a slight shift of its bands or slight doping could change these values greatly. In HSE06 the program found a gap on its coarse mesh, and warned that it may be false.", "r²SCAN": 3.4, "PBEsol": 2.6, "LAK": 5.3, "HSE06": 6.9, "r²SCAN with spin–orbit coupling": 3.4}], "agreement": {"margin": 0.01, "all methods": {"on_each_member's_sign": {"agree": 3, "disagree": 0}, "on_each_pair's_order": {"agree": 3, "disagree": 0}}, "PBEsol against r²SCAN": {"on_each_member's_sign": {"agree": 3, "disagree": 0}, "on_each_pair's_order": {"agree": 3, "disagree": 0}, "mean_difference": -0.257, "mean_absolute_difference_as_percent_of_the_mean_size": 20.5, "mean_absolute_difference_in_changes_between_members_as_percent_of_their_mean_size": 25.7}, "LAK against r²SCAN": {"on_each_member's_sign": {"agree": 3, "disagree": 0}, "on_each_pair's_order": {"agree": 3, "disagree": 0}, "mean_difference": 0.63, "mean_absolute_difference_as_percent_of_the_mean_size": 47.3, "mean_absolute_difference_in_changes_between_members_as_percent_of_their_mean_size": 59.1}, "HSE06 against r²SCAN": {"on_each_member's_sign": {"agree": 3, "disagree": 0}, "on_each_pair's_order": {"agree": 3, "disagree": 0}, "mean_difference": 1.23, "mean_absolute_difference_as_percent_of_the_mean_size": 91.6, "mean_absolute_difference_in_changes_between_members_as_percent_of_their_mean_size": 108.0}, "r²SCAN with spin–orbit coupling against r²SCAN": {"on_each_member's_sign": {"agree": 3, "disagree": 0}, "on_each_pair's_order": {"agree": 3, "disagree": 0}, "mean_difference": 0.00333, "mean_absolute_difference_as_percent_of_the_mean_size": 0.2, "mean_absolute_difference_in_changes_between_members_as_percent_of_their_mean_size": 0.3}}}]}